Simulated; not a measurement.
{"title": "HF breaking the Si–O back bond of (*O)₃SiF, with a neighbouring group of the surface as the proton's relay, on amorphous SiO₂ with 1.4 free OH per nm², at site 1", "sort": "cleavage of a back bond", "process": "chemical etching, by neutral molecules or atoms in a vacuum, with no ions, light or solvent", "equation": "(*O)₃SiF + HF(g) → (*O)₂SiF₂ + *OH", "notation": "A star marks an atom that is bound to the rest of the solid, a dot a dangling bond, and (g) one molecule or atom in the gas.", "surface": "amorphous SiO₂ with 1.4 free OH per nm². On the reacting Si atom, F took the place of OH. The values are those of this slab's site 1 alone, and a glass's other sites can differ widely, even with the same formula.", "molecules": ["HF, hydrogen fluoride"], "series": [{"series": "A molecule breaks one of a surface atom's bonds (the etchant: HF; the surface: amorphous SiO₂ with 1.4 free OH per nm²; the site: 1; the bond: to *O (a back bond); the atom's end groups: F; the atom's bonds to the solid: 3)", "what_changes": "the proton's relay", "here": "a group of the surface"}, {"series": "A molecule breaks one of a surface atom's bonds (the etchant: HF; the proton's relay: a group of the surface; the surface: amorphous SiO₂ with 1.4 free OH per nm²; the site: 1; the bond: to *O (a back bond); the atom's bonds to the solid: 3)", "what_changes": "the atom's end groups", "here": "F"}, {"series": "A molecule breaks one of a surface atom's bonds (the etchant: HF; the proton's relay: a group of the surface; the atom's end groups: F; the atom's bonds to the solid: 3; the kind of bond: one to the solid)", "what_changes": "the surface and its site, and where an atom has unlike bonds the one that breaks", "here": "amorphous SiO₂ with 1.4 free OH per nm²; site 1; (*O)₃SiF; bond to *O (a back bond)"}, {"series": "A molecule breaks one of a surface atom's bonds (the etchant: HF; the proton's relay: a group of the surface; the surface: amorphous SiO₂ with 1.4 free OH per nm²; the site: 1; the atom's end groups at first: F; the kind of bond: one to the solid; the earlier steps' gas: HF)", "what_changes": "the number of earlier steps on that atom", "here": "0, (*O)₃SiF, bond to *O (a back bond)"}], "method": {"slab": "The slab was cut from a glass that the learned potential PET-MAD-S 1.6 quenched from the melt, and that r²SCAN+rVV10 relaxed to zero stress. Its lower part is held, and the cut bonds there are capped with H or OH. That potential chose which silanols to condense, and annealed the top, and r²SCAN+rVV10 then chose among several forms. For this record DFT relaxed all but the 34 held atoms of the slab's 94 (Si₂₉H₇O₅₇F), in a periodic cell of 12.05 by 12.04 Å at 91° (1.45 nm²) that is 25 Å high. The cell's sides and the held atoms' places were set beforehand, with our DFT code, another plane-wave PAW code.", "dft": "Plane-wave PAW DFT in VASP 6.6.1, with a cutoff of 500 eV, the Γ point alone, Gaussian smearing of 0.01 eV and a dipole correction. Each gas is one molecule in a box, at the same cutoff. The PAW datasets are VASP's F_GW_new, H_GW, O_GW_new and Si, whose projectors are applied in real space on slabs. Structures were converged on r²SCAN+rVV10's own forces, to 0.03 eV/Å unless a doubt says otherwise, by our optimiser, in which a learned potential only chooses the next point. Each energy is then a single point from a fresh start, with its total moment held at a whole number. Where a closed shell on a slab had orbitals that polarise easily, or a narrow gap, a start with opposed moments was tried too, and a triplet if that won, if the gap was narrow or, in r²SCAN+rVV10, if one atom had filled and empty levels close together. A molecule with a small gap was tried at other total moments. Other methods began from r²SCAN+rVV10's moments, and on a slab kept an open shell's total. The lowest state is given, and that search can miss a lower one. The values in HSE06-D3(BJ), rev-vdW-DF2 and RPBE are such single points on r²SCAN+rVV10's structures, and not those methods' own minima or saddles. RPBE has no dispersion term, so can put a state that dispersion binds, as it does a large adsorbed molecule, far too high. Short launches in RPBE start each run, seed its spins, and print the charges of r²SCAN+rVV10's orbitals, which they then hold still. Their energies and forces, of which VASP can warn, aren't used. HSE06's exact exchange is on VASP's coarser grid (PRECFOCK = Fast), which by an estimate puts about 1% of such cases off by 0.02 to 0.05 eV, or over 10% of a small value.", "search": "Paths were searched with the potential PET-MAD (PET-MAD-S 1.6, learned from r²SCAN without spin), with D3(BJ) added. From 1 choice of reacting atoms it relaxed 151 poses with the bonds half made, tried to climb from 1 of them to saddles, and drove the bonds from 16 other starts, and found 6 paths, repeats included. 2 of the lowest paths were then tried in DFT. The record gives one that runs downhill from the gas if there is one, and otherwise the lowest, preferring those without side reactions. Each saddle has a negative curvature in DFT, and was followed down on both sides. A lower path, or another reaction altogether, may exist. Any barrier between the gas and the path's start wasn't searched for in DFT. Beside those counts, a second search from 21 new starts, with another learned potential, offered DFT one further path. The path that is given came from it. The lowest product was also sought by a second search, from new starts. Paths were only sought at the bonds that have a relay nearby, but products at any of the site's like bonds.", "clusters": "A value “on a cluster” is the slab's in HSE06-D3(BJ), plus the named method's less HSE06-D3(BJ)'s on H14F2O12Si6, which is cut from each structure around the reacting atoms, with H on its 12 cut bonds. A gas is its own cluster. Those runs are PySCF's, all-electron and scalar-relativistic (X2C), with density fitting and no counterpoise correction. The functionals are in x2c-TZVPPall with added diffuse functions, and the VV10 and rVV10 terms are evaluated on densities that were converged without them. Whatever the cluster leaves out, such as most of a molecule's binding by dispersion, stays the hybrid's. As a test of the cut, the change from r²SCAN+rVV10 to HSE06-D3(BJ) in the barrier differs by 0.04 eV between cluster and slab, or 3% of that value. In six steps of deposition, ωB97M-V's values on a cluster lay a mean 0.07 eV (6%) from its values on the whole slab in our DFT code, mostly binding more, and 0.19 eV (25%) for one adsorption.", "zero_point_terms": "They are harmonic, from the vibrations of 10 atoms at and around the reacting bonds, with all the others held. DFT's are from central differences of 0.03 Å, which soften the turning of an X–H, so that a free H₂'s or HF's reads up to about 200i cm⁻¹. "}, "known_errors": ["Where 17 saddles from the same search were set against experiments, mostly for small molecules on silicon and metals, r²SCAN+rVV10's energy from the gas was off by 0.38 eV on average (70% of their mean size), and too low in 16. Against seven measured activation energies of eliminations from silanes, halodisilanes and germanes in the gas, r²SCAN+rVV10 with zero-point terms was off by 0.18 eV on average (8%), and missed our mark on the changes between like reactions (0.28 eV off, or about 100% of their mean size). On those molecules ωB97M-V (7%) and CCSD(T) (5%) met our marks. The highest step of one atom's removal didn't predict the measured activation energies of eight whole etches of Si and SiO₂, and missed our mark. Three of those, all by halogens or their atoms, had a stage for which no path to a stable product was found, and the other five were off by 0.8 eV on average (about 80%). These checks, and any counts of repeated searches, are from calculations in our DFT code, another code. The quickest 26 of 28 steps that were searched afresh in both codes had the same sort of outcome, though in one a search found only a part of the path. Their r²SCAN+rVV10 barriers and other energies differed by a mean 0.018 eV (under 2%), and by at most 0.05 eV but for two reaction energies (0.13 and 0.28 eV), whose searches probably found different products. The other 2 weren't compared.", "In a random 44 steps with a whole barrier, a harder search from another seed moved that by a mean 0.04 eV (3%), and lowered no highest saddle by over 0.05 eV, but in two it found only a barrier 0.3 or 0.5 eV (5 or 48%) higher. Of eight with a partial or stray path, it lowered one by 1.05 eV (75% of those barriers' mean). Of 11 with no barrier, it gave a saddle in one. ", "Energies are electronic ones, extrapolated to no smearing, with no zero-point, thermal or entropy terms and no spin–orbit coupling. They hold for this slab and coverage, and the slab's size wasn't varied for this case."], "doubts": ["This is one patch of 1.5 nm² of one glass, whose sites differ from each other and from other patches'. It has strained small rings, and hollows about 5 Å deep. Its two silanols are a vicinal pair, with no hydrogen bond. One top Si is strongly flattened, and may be unusually reactive."], "reacting_bonds": {"mechanism_searched": "The reacting Si atom gains F, and the O atom from which it parts gains H. The proton goes by way of a neighbouring group of the surface, which takes it and gives up one of its own.", "site_and_mechanism": "by a relay", "bonds_to_form": ["Si79–F95", "O91–H96", "O70–H92"], "bonds_to_break": ["F95–H96", "O91–H92", "Si79–O70"]}, "outcome": "Two saddles were found on the path.", "values": [{"quantity": "barrier", "definition": "The energy of saddle 2 less that of the path's start. It's the path's largest rise from a minimum to a later saddle.", "eV": {"r²SCAN+rVV10": 1.55, "HSE06-D3(BJ)": 1.66, "rev-vdW-DF2": 1.59, "RPBE": 1.75, "ωB97M-V on a cluster": 1.66}, "agreement": "The slab's 3 methods with dispersion span 0.11 eV, or 7% of r²SCAN+rVV10's value.", "zero_point_term_to_add_eV": {"r²SCAN+rVV10": -0.07}}, {"quantity": "saddle's energy from the gas", "definition": "The energy of saddle 2 less that of the reactants apart. It's negative where the saddle lies below the gas's level.", "eV": {"r²SCAN+rVV10": 1.1, "HSE06-D3(BJ)": 1.27, "rev-vdW-DF2": 1.21, "RPBE": 1.65, "ωB97M-V on a cluster": 1.28}, "agreement": "The slab's 3 methods with dispersion agree on the sign, and span 0.17 eV, or 15% of r²SCAN+rVV10's value. RPBE, without dispersion, has the same sign as r²SCAN+rVV10.", "zero_point_term_to_add_eV": {"r²SCAN+rVV10": 0.01}}, {"quantity": "reverse barrier", "definition": "The energy of saddle 2 less that of the path's end. It's the largest such rise on the way back from the path's end.", "eV": {"r²SCAN+rVV10": 2.38, "HSE06-D3(BJ)": 2.41, "rev-vdW-DF2": 2.2, "RPBE": 2.12, "ωB97M-V on a cluster": 2.49}, "agreement": "The slab's 3 methods with dispersion span 0.21 eV, or 9% of r²SCAN+rVV10's value.", "zero_point_term_to_add_eV": {"r²SCAN+rVV10": -0.11}}, {"quantity": "adsorption energy", "definition": "The energy of the path's start less that of the reactants apart. It's negative where the gas binds, before it reacts. Only places near the reacting sites were searched.", "eV": {"r²SCAN+rVV10": -0.45, "HSE06-D3(BJ)": -0.38, "rev-vdW-DF2": -0.39, "RPBE": -0.1, "ωB97M-V on a cluster": -0.38}, "agreement": "The slab's 3 methods with dispersion agree on the sign, and span 0.07 eV, or 16% of r²SCAN+rVV10's value. RPBE, without dispersion, has the same sign as r²SCAN+rVV10.", "zero_point_term_to_add_eV": {"r²SCAN+rVV10": 0.08}}, {"quantity": "reaction energy", "definition": "The energy of the path's end less that of the reactants apart. It's negative where the step releases energy. The product is the minimum in which this path ends, and may not be the lowest.", "eV": {"r²SCAN+rVV10": -1.28, "HSE06-D3(BJ)": -1.14, "rev-vdW-DF2": -0.99, "RPBE": -0.47, "ωB97M-V on a cluster": -1.21}, "agreement": "The slab's 3 methods with dispersion agree on the sign, and span 0.29 eV, or 23% of r²SCAN+rVV10's value. RPBE, without dispersion, has the same sign as r²SCAN+rVV10.", "zero_point_term_to_add_eV": {"r²SCAN+rVV10": 0.12}}, {"quantity": "reaction energy to the lowest product found", "definition": "The same equation's energy, to the lowest product of a separate search over sites and conformers, which a learned potential proposed and DFT relaxed. No path to that product was calculated. This case's series take this value. Its route or site: a bond at which no relay was tried. In it Si79 is bonded to F94, O70, F95 and O68; O80 is bonded to H96 and Si75; F95 is bonded to Si79; H96 is bonded to O80.", "eV": {"r²SCAN+rVV10": -2.01, "HSE06-D3(BJ)": -1.93, "rev-vdW-DF2": -1.69, "RPBE": -1.38}, "agreement": "The slab's 3 methods with dispersion agree on the sign, and span 0.32 eV, or 16% of r²SCAN+rVV10's value. RPBE, without dispersion, has the same sign as r²SCAN+rVV10."}], "rate_constants": {"about": "log₁₀ of rates in s⁻¹ over one saddle at one site, by harmonic transition-state theory. Each takes its method's energies, and r²SCAN+rVV10's quantum vibrations of the atoms that the zero-point terms cover, with those under 50 cm⁻¹ raised to that. The spread is that of the methods with dispersion. It isn't the whole error, since tunnelling, other paths, anharmonic motion and the other atoms' entropy are left out. None is given where a barrier is too low for the theory, or from a molecule that the method binds by under 3kT. They haven't been checked against measurements, and aren't rates of growth or etching.", "tables": [{"of": "From the gas over saddle 2. It's for a free site and an ideal gas at 1 Torr, and holds while adsorbed molecules mostly desorb again. None is given where they would mostly fill the site.", "rates": [{"celsius": 25, "log10_per_second": {"r²SCAN+rVV10": -15.8, "HSE06-D3(BJ)": -18.7, "rev-vdW-DF2": -17.6, "RPBE": -25.1, "ωB97M-V on a cluster": -18.8}, "spread_in_decades": 3.0}, {"celsius": 250, "log10_per_second": {"r²SCAN+rVV10": -8.0, "HSE06-D3(BJ)": -9.6, "rev-vdW-DF2": -9.0, "RPBE": -13.3, "ωB97M-V on a cluster": -9.7}, "spread_in_decades": 1.7}, {"celsius": 600, "log10_per_second": {"r²SCAN+rVV10": -3.7, "HSE06-D3(BJ)": -4.7, "rev-vdW-DF2": -4.3, "RPBE": -6.9, "ωB97M-V on a cluster": -4.7}, "spread_in_decades": 1.0}]}, {"of": "From the path's start over saddle 2. The molecule can desorb instead, so this doesn't rank gases by how readily they react.", "rates": [{"celsius": 25, "log10_per_second": {"r²SCAN+rVV10": -13.0, "HSE06-D3(BJ)": -14.8, "rev-vdW-DF2": -13.7, "RPBE": null, "ωB97M-V on a cluster": -14.8}, "spread_in_decades": 1.8}, {"celsius": 250, "log10_per_second": {"r²SCAN+rVV10": -2.3, "HSE06-D3(BJ)": -3.3, "rev-vdW-DF2": -2.7, "RPBE": null, "ωB97M-V on a cluster": -3.3}, "spread_in_decades": 1.0}, {"celsius": 600, "log10_per_second": {"r²SCAN+rVV10": 3.3, "HSE06-D3(BJ)": 2.8, "rev-vdW-DF2": 3.1, "RPBE": null, "ωB97M-V on a cluster": 2.8}, "spread_in_decades": 0.5}]}, {"of": "Backwards from the path's end over saddle 2. ", "rates": [{"celsius": 25, "log10_per_second": {"r²SCAN+rVV10": -25.9, "HSE06-D3(BJ)": -26.4, "rev-vdW-DF2": -22.8, "RPBE": -21.5, "ωB97M-V on a cluster": -27.8}, "spread_in_decades": 5.0}, {"celsius": 250, "log10_per_second": {"r²SCAN+rVV10": -9.4, "HSE06-D3(BJ)": -9.7, "rev-vdW-DF2": -7.6, "RPBE": -6.8, "ωB97M-V on a cluster": -10.4}, "spread_in_decades": 2.8}, {"celsius": 600, "log10_per_second": {"r²SCAN+rVV10": -0.6, "HSE06-D3(BJ)": -0.7, "rev-vdW-DF2": 0.5, "RPBE": 1.0, "ωB97M-V on a cluster": -1.2}, "spread_in_decades": 1.7}]}]}, "notes": ["Where two minima follow each other on the path, the saddle between them wasn't located. They can differ in conformation or in bonding."], "states": {"about": "All of these are r²SCAN+rVV10's, unless a key names another method. An atom's number is its place in the cell, and a bonded neighbour is any atom within about 1.3 times the sum of the covalent radii, which at a saddle can be a mere contact. Energies count from the surface before the step, with any arriving gas far away. An imaginary wavenumber is from DFT's curvature along a direction that the optimiser's model gave, so its size is roughly a lower limit. Stiff vibrations are the harmonic ones above 1300 cm⁻¹, of the atoms around the reacting bonds alone. A slab's gap and edges are those of the whole thin slab at its k-points, surface states and underside included, so they aren't the material's own. Where a molecule has no bound empty level, its LUMO is a state of its box. The dipole is the whole cell's, and is positive where its positive end is on top. Bader's charges are from VASP's smooth valence density, in basins that critic2 found, and in tests lay up to 0.23 e from those of our DFT code (about 6% of Si's, and 10% of H's). ", "in_order": [{"state": "the surface before the step", "is": "a minimum", "lengths_Å": {"O70–H92": 2.93, "O91–H92": 0.96, "Si79–O70": 1.62}, "stiff_vibrations_per_cm": [3860], "bonded_neighbours_Å": {"O70": "Si79 1.62, Si72 1.65", "Si79": "F94 1.58, O70 1.62, O68 1.64, O80 1.66", "O91": "H92 0.96, Si72 1.62", "H92": "O91 0.96"}, "bader_charges_e": {"O70": -1.63, "Si79": 3.25, "O91": -1.47, "H92": 0.68}, "gap_eV": {"r²SCAN+rVV10": 5.76, "HSE06-D3(BJ)": 6.88}, "band_edges_from_the_vacuum_eV": {"r²SCAN+rVV10": {"highest_filled": -8.06, "lowest_empty": -2.29}, "HSE06-D3(BJ)": {"highest_filled": -8.99, "lowest_empty": -2.11}}, "dipole_e_Å": -0.5, "angles_deg": {"Si79–O70–Si72": 159}}, {"state": "the arriving gas", "is": "a molecule of HF", "lengths_Å": {"F95–H96": 0.92}, "stiff_vibrations_per_cm": [4055], "bonded_neighbours_Å": {"F95": "H96 0.92", "H96": "F95 0.92"}, "bader_charges_e": {"F95": -0.77, "H96": 0.77}, "homo_lumo_gap_eV": {"r²SCAN+rVV10": 9.72, "HSE06-D3(BJ)": 10.73}}, {"state": "the path's start", "is": "a minimum", "energy_eV": -0.45, "lengths_Å": {"Si79–F95": 3.83, "O91–H96": 1.7, "O70–H92": 3.44, "F95–H96": 0.94, "O91–H92": 0.96, "Si79–O70": 1.62}, "stiff_vibrations_per_cm": [3566, 3847], "bonded_neighbours_Å": {"O70": "Si79 1.62, Si72 1.63", "Si79": "F94 1.58, O70 1.62, O68 1.64, O80 1.65", "O91": "H92 0.96, Si72 1.64", "H92": "O91 0.96", "F95": "H96 0.94", "H96": "F95 0.94"}, "bader_charges_e": {"O70": -1.62, "Si79": 3.25, "O91": -1.46, "H92": 0.68, "F95": -0.81, "H96": 0.77, "sum over the atoms from the gas": -0.04}, "gap_eV": {"r²SCAN+rVV10": 5.79, "HSE06-D3(BJ)": 6.89}, "dipole_e_Å": -0.36}, {"state": "saddle 1", "is": "a saddle", "energy_eV": 0.25, "lengths_Å": {"Si79–F95": 1.86, "O91–H96": 1.21, "O70–H92": 3.33, "F95–H96": 1.14, "O91–H92": 0.96, "Si79–O70": 1.73}, "angles_deg": {"H96–F95–Si79": 117, "O70–Si79–F95": 83, "F95–H96–O91": 166, "H92–O91–H96": 120, "O91–H92–O70": 27, "Si79–O70–H92": 112}, "stiff_vibrations_per_cm": [1340, 1638, 3817], "bonded_neighbours_Å": {"O70": "Si72 1.58, Si79 1.73", "Si79": "F94 1.59, F95 1.86, O68 1.68, O80 1.71, O70 1.73", "O91": "H92 0.96, H96 1.21, Si72 1.71", "H92": "O91 0.96", "F95": "H96 1.14, Si79 1.86", "H96": "F95 1.14, O91 1.21"}, "bader_charges_e": {"O70": -1.6, "Si79": 3.27, "O91": -1.4, "H92": 0.67, "F95": -0.81, "H96": 0.72, "sum over the atoms from the gas": -0.09}, "gap_eV": {"r²SCAN+rVV10": 5.64, "HSE06-D3(BJ)": 6.71}, "dipole_e_Å": -0.2}, {"state": "intermediate 1", "is": "a minimum", "energy_eV": 0.17, "lengths_Å": {"Si79–F95": 1.7, "O91–H96": 1.03, "O70–H92": 3.15, "F95–H96": 1.46, "O91–H92": 0.97, "Si79–O70": 1.8}}, {"state": "intermediate 2", "is": "a minimum", "energy_eV": 0.11, "lengths_Å": {"Si79–F95": 1.71, "O91–H96": 0.97, "O70–H92": 2.38, "F95–H96": 3.03, "O91–H92": 1.03, "Si79–O70": 1.79}}, {"state": "saddle 2", "is": "a saddle", "energy_eV": 1.1, "lengths_Å": {"Si79–F95": 1.63, "O91–H96": 0.97, "O70–H92": 1.36, "F95–H96": 2.9, "O91–H92": 1.21, "Si79–O70": 1.97}, "angles_deg": {"H96–F95–Si79": 124, "O70–Si79–F95": 80, "F95–H96–O91": 81, "H92–O91–H96": 113, "O91–H92–O70": 128, "Si79–O70–H92": 97}, "imaginary_wavenumber_per_cm": 1323, "stiff_vibrations_per_cm": [2004, 3744], "bonded_neighbours_Å": {"O70": "Si72 1.60, Si79 1.97", "Si79": "F94 1.59, F95 1.63, O68 1.67, O80 1.70, O70 1.97", "O91": "H96 0.97, H92 1.21, Si72 1.74", "H92": "O91 1.21, Si72 1.78", "F95": "Si79 1.63", "H96": "O91 0.97"}, "bader_charges_e": {"O70": -1.51, "Si79": 3.27, "O91": -1.38, "H92": 0.63, "F95": -0.85, "H96": 0.69, "sum over the atoms from the gas": -0.16}, "gap_eV": {"r²SCAN+rVV10": 5.41, "HSE06-D3(BJ)": 6.55}, "dipole_e_Å": -0.62, "other_bonds_since_the_reactants": "Si72–H92 formed"}, {"state": "the path's end", "is": "a minimum", "energy_eV": -1.28, "lengths_Å": {"Si79–F95": 1.58, "O91–H96": 0.96, "O70–H92": 0.96, "F95–H96": 2.14, "O91–H92": 3.3, "Si79–O70": 2.82}, "stiff_vibrations_per_cm": [3807, 3852], "bonded_neighbours_Å": {"O70": "H92 0.96, Si72 1.63", "Si79": "F94 1.57, F95 1.58, O80 1.63, O68 1.63", "O91": "H96 0.96, Si72 1.61", "H92": "O70 0.96", "F95": "Si79 1.58", "H96": "O91 0.96"}, "bader_charges_e": {"O70": -1.49, "Si79": 3.26, "O91": -1.46, "H92": 0.7, "F95": -0.85, "H96": 0.68, "sum over the atoms from the gas": -0.17}, "gap_eV": {"r²SCAN+rVV10": 5.71, "HSE06-D3(BJ)": 6.83}, "dipole_e_Å": -0.66, "other_bonds_since_the_reactants": "O50–Si71 formed"}]}, "structures": {"about": "Positions in Å of the reacting groups and the atoms that hold them, with the vacuum along +z. The minima and saddles are r²SCAN+rVV10's. The slab is periodic in its plane, so two bonded atoms may be printed a cell apart.", "the path's start": "O68 11.75 6.10 13.34; O70 9.82 6.10 15.12; Si72 8.29 5.66 14.75; Si79 11.41 6.37 14.92; O80 12.14 7.78 15.36; O91 7.41 6.76 15.60; H92 6.46 6.63 15.67; F94 12.12 5.25 15.79; F95 8.64 9.01 15.08; H96 8.11 8.29 15.38", "saddle 1": "O68 11.85 6.23 13.52; O70 9.96 5.50 14.80; Si72 8.39 5.44 14.63; Si79 11.35 6.47 15.11; O80 12.36 7.82 15.45; O91 7.95 6.76 15.63; H92 7.23 6.73 16.26; F94 11.99 5.47 16.16; F95 10.12 7.52 16.02; H96 9.02 7.21 15.95", "saddle 2": "O68 11.83 6.30 13.66; O70 9.71 5.76 15.12; Si72 8.22 5.44 14.63; Si79 11.35 6.84 15.17; O80 12.58 7.94 15.59; O91 7.69 6.73 15.67; H92 8.89 6.67 15.73; F94 11.68 5.88 16.40; F95 10.23 8.03 15.13; H96 7.37 7.56 15.27", "the path's end": "O68 11.83 6.23 13.56; O70 9.48 4.78 14.68; Si72 7.94 5.32 14.68; Si79 11.43 6.78 15.04; O80 12.47 7.92 15.55; O91 7.53 6.49 15.71; H92 9.70 4.05 15.26; F94 11.47 5.67 16.15; F95 10.02 7.47 14.96; H96 7.99 7.33 15.63"}, "run_times": ["search for the lowest product with the learned potential PET-MAD and D3(BJ), 2 runs (96 atoms): 428 to 652 s each on 16 vCPUs (AMD EPYC).", "search for the step's paths with the learned potential PET-MAD and D3(BJ) (96 atoms): 3,140 s on 16 vCPUs (AMD EPYC).", "starts for a second search with the learned potential PET-MAD and D3(BJ) (96 atoms): 345 s on 8 vCPUs (AMD EPYC).", "searches for saddles and their ends with a learned potential, and not DFT (96 atoms): 52 s on one shared H100.", "single points on a second search's paths with the learned potential PET-MAD and D3(BJ) (96 atoms): 104 s on 4 vCPUs (AMD EPYC).", "first guesses at the step's saddles with the learned potential PET-MAD and D3(BJ) (96 atoms): 311 s on 16 vCPUs (AMD EPYC).", "relaxations with a learned potential, and not DFT (96 atoms): 33 s on one shared H100.", "checks of the proposed structures with the learned potential PET-MAD and D3(BJ) (96 atoms): 41 s on 8 vCPUs (AMD EPYC).", "single points of a molecule or a capped cluster in HSE06-D3(BJ), ωB97M-V, r²SCAN+rVV10, in a triple-zeta basis, in PySCF, 5 runs (32 to 34 atoms): 294 to 427 s each on 32 vCPUs (AMD EPYC, Intel Xeon).", "single points of a molecule or a capped cluster in HSE06-D3(BJ), ωB97M-V, r²SCAN+rVV10, in a triple-zeta basis, in PySCF (2 atoms): 10 s on 8 vCPUs (AMD EPYC)."]}